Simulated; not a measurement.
{"formula": "Sm2CoMnO6", "space_group": "P2_1/c", "property": "relaxed structure and formation energy", "method": {"name": "r²SCAN+U (U = 2.3 eV on Co and 1.7 eV on Mn)", "program": "our DFT code", "known_error": "On oxides and halides with a U in our tests, it missed measured formation enthalpies by 0.03 eV per atom and volumes by 1% on average. Its competing phases and elements may have used any of our builds. Put on one zero, their energies agreed within 0.13 meV per atom in nine of ten, but about one magnetic run in fifty ended in another state."}, "notes": ["A learned potential took the relaxation's first steps, and DFT finished it. No distortion of lower symmetry was looked for, except any that an order of spins or orbitals brings, so the crystal may be unstable against one.", "The hull is built from a list of measured and predicted phases of these elements, in the same method. Most of those were relaxed by a learned potential and then loosely by DFT, which in a few left the potential's cell as it was.", "The energies of the metals with a U, and of O₂, F₂ and Cl₂, each have a shift that is fitted to measured formation enthalpies.", "A label such as O1 counts that element's sites, in the structure's order.", "The formation energy is relative to rhombohedral Sm, Co's fitted energy, Mn's fitted energy and O₂'s fitted energy.", "Our list of phases has no other structure of this formula, so none was compared.", "Sm is calculated as trivalent, with its 4f electrons held in the core, so their moment and levels are left out. Its PAW file is pslibrary's, regenerated with an added f projector that was set by agreement with VASP.", "Holding 4f in the core leaves false steps in formation energy from one lanthanide to the next. In our tests against measurement, and relative to La₂O₃, the sesquioxides in plain r²SCAN are bound too weakly by 0.4 eV for each Pr, 0.25 for Nd and 0.1 for Sm, and too strongly by up to 0.1 for Tb to Er and 0.2 for Tm. Gd's and Lu's, with 4f in the valence, are 0.15 and 0.2 too weak on that scale. The steps are smaller in alloys. The energy above the hull mostly cancels these steps. A frozen 4f shell overstates the lanthanides' contraction. In our r²SCAN tests against measured cells, insulators' volumes were typically 2% too large with Pr or Nd and 1 to 2% too small with Dy to Tm, against 0.5% too large with Y, La or Lu. Sm's empty 4f level may really lie below the conduction band, and narrow the gap.", "In our tests on oxides, the gap in r²SCAN with a U missed measured ones by 0.5 eV on average, and was about as often too wide as too narrow.", "r²SCAN+U can choose the wrong magnetic order, or give one to a crystal that really has none."], "caution": "Some of these results are doubtful; see the notes after them.", "structure": {"cell": {"a": 5.343, "b": 5.582, "c": 9.304, "beta": 124.99}, "sites": [["Sm", "4e", 0.2339, 0.0622, 0.7495], ["Co", "2a", 0, 0, 0], ["Mn", "2d", 0.5, 0, 0.5], ["O", "4e", 0.1655, 0.1932, 0.4539], ["O", "4e", 0.2601, 0.7146, 0.4497], ["O", "4e", 0.3516, 0.0264, 0.2591]], "relaxed_in": "r²SCAN+U (U = 2.3 eV on Co and 1.7 eV on Mn)", "before_relaxation": {"source": "a calculated one from the Materials Project", "space_group": "P2_1/c", "cell": {"a": 5.388, "b": 5.647, "c": 9.397, "beta": 124.9}, "sites": [["Sm", "4e", 0.2331, 0.0652, 0.7495], ["Co", "2a", 0, 0, 0], ["Mn", "2d", 0.5, 0, 0.5], ["O", "4e", 0.16, 0.1937, 0.452], ["O", "4e", 0.2594, 0.7112, 0.4491], ["O", "4e", 0.3526, 0.0272, 0.2569]]}}, "values": {"formation_energy_eV_per_atom": -2.842, "energy_above_hull_meV_per_atom": 0, "band_gap_eV": 1.76, "gap_is_direct": false, "least_direct_gap_eV": 2.09, "density_g_per_cm3": 7.46, "volume_Å3_per_atom": 11.37, "magnetic_order_without_4f_moments": "ferromagnetic", "kind_of_order_is_decided_in_this_method": true, "net_moment_without_4f_moments_μB_per_formula_unit": 6.0, "dimensions_of_bonding": 3, "is_polar": false, "nearest_neighbours_Å": {"Mn–O": 1.91, "Co–O": 2.04, "Sm–O": 2.32}, "neighbours": {"Sm": "8 O at 2.32 to 2.68 Å [1 more O at 3.12 Å]", "Co": "6 O (2 at 2.04 and 4 at 2.08 Å) [CoO₆ octahedron]", "Mn": "6 O (4 at 1.91 and 2 at 1.93 Å) [MnO₆ octahedron]", "O1": "1 Mn at 1.91 Å, 1 Co at 2.08 Å (Mn–O–Co 150°) and 3 Sm (1 at 2.35, 1 at 2.53 and 1 at 2.66 Å)", "O2": "1 Mn at 1.93 Å, 1 Co at 2.08 Å (Mn–O–Co 149°) and 3 Sm (1 at 2.36, 1 at 2.52 and 1 at 2.68 Å)", "O3": "1 Mn at 1.91 Å, 1 Co at 2.04 Å (Mn–O–Co 150°) and 2 Sm at 2.32 and 2.37 Å"}, "shortest_distances_of_other_pairs_Å": {"Sm–Co": 3.1, "Sm–Mn": 3.1, "Sm–Sm": 3.75, "Co–Mn": 3.81}, "lowest_mixture_of_other_formulas": [{"formula": "Sm2O3", "space_group": "Ia-3", "share_of_atoms": 0.333, "formation_energy_eV_per_atom": -3.818, "structure_is_from": "the Materials Project"}, {"formula": "SmMn2O5", "space_group": "Pbam", "share_of_atoms": 0.267, "formation_energy_eV_per_atom": -2.655, "structure_is_from": "the Materials Project"}, {"formula": "Co3O4", "space_group": "Fd-3m", "share_of_atoms": 0.233, "formation_energy_eV_per_atom": -1.309, "structure_is_from": "the Materials Project"}, {"formula": "SmMnO3", "space_group": "Pnma", "share_of_atoms": 0.167, "formation_energy_eV_per_atom": -3.012, "structure_is_from": "the Materials Project"}], "energy_above_that_mixture_meV_per_atom": -54}, "notes_on_the_results": {"notes": ["Through its 8 O, Sm shares faces with 1 Co and 1 Mn, edges with 4 Sm, 2 Co and 2 Mn, and corners with 6 Sm, 1 Co and 1 Mn. Through its 6 O, Co shares faces with 2 Sm, edges with 4 Sm, and corners with 2 Sm and 6 Mn. Through its 6 O, Mn shares faces with 2 Sm, edges with 4 Sm, and corners with 2 Sm and 6 Co.", "The relaxed crystal is itself among the listed phases, one from the Materials Project, and the Materials Project or the COD lists a sample in its space group.", "Occupations of the d shells' natural orbitals, out of 1 for each spin, with U = 2.3 eV on Co and 1.7 eV on Mn: Co, majority 1.00 × 2, 0.99, 0.97 × 2 and minority 0.98 × 2, 0.14, 0.13, 0.05; Mn, majority 1.00 × 2, 0.99, 0.53, 0.52 and minority 0.30, 0.29, 0.13, 0.12, 0.11.", "The electrons with a U may settle in several states, and this is the lowest that a search found in this cell.", "The band gap is indirect, from the zone-boundary point k = (0.5, 0, 0) to the zone-boundary point k = (0.5, 0.5, −0.5). Both edges of the gap belong to the majority spin. The least direct gap within one spin lies at the zone-boundary point k = (0, 0.5, 0.5). Here k is in the reciprocal axes of the conventional cell."]}, "run_times": {"relaxation_and_ground_state": ["The learned potential PET-OMat, first guess at the structure, which DFT may not use (20 atoms): 8 s on 4 vCPUs (AMD EPYC).", "Our DFT code, r²SCAN+U single point, 12 runs (20 atoms): from 12 s (36 k-points, light settings) to 39 s (36 k-points, spin-polarised) on 4 vCPUs (AMD EPYC), summing to 4.5 min.", "Our DFT code, r²SCAN+U single point, 21 runs (spin-polarised): from 10 s (20 atoms, 36 k-points, light settings) to 82 s (40 atoms, 100 k-points) on 16 vCPUs (AMD EPYC), summing to 12 min.", "Our DFT code, r²SCAN+U search for the lowest filling of the orbitals, 2 runs (20 atoms, 12 k-points, spin-polarised, light settings): 21 s to 1.9 min each on 4 vCPUs (AMD EPYC).", "Our DFT code, r²SCAN+U relaxation, 3 runs (spin-polarised): from 16 s (20 atoms, 36 k-points, 4 steps) to 34 s (40 atoms, 18 k-points, 5 steps) on 16 vCPUs (AMD EPYC), summing to 67 s.", "Our DFT code, r²SCAN+U single point with band energies, 3 runs (20 atoms, 200 k-points, spin-polarised): from 26 s (bands at 40 k-points) to 35 s (bands at 97 k-points) on 16 vCPUs (AMD EPYC), summing to 92 s.", "Together these used 4.3 vCPU-hours."]}}